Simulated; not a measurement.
{"formula": "Ag2MgSnTe4", "space_group": "I-42m", "property": "large polarons", "method": {"name": "r²SCAN+rVV10, by Fröhlich's model and Feynman's solution of it, from the band masses, the Born charges and the vibrations at Γ, with the response to a field in r²SCAN", "program": "dft", "known_error": "In our tests on six simple semiconductors and halides, the electrons' coupling lay within 20% of the value that follows from measurements in five (listed by Devreese, arXiv:cond-mat/0004497) and was half of it in CuCl (whose measured phonon we took from memory), and holes, edges of d or f bands and compounds of Pb, Bi or Po weren't tested."}, "notes": ["Spin–orbit coupling is left out. Where an edge is made of the levels of Sn or Te, other than s levels, it can change that carrier's mass severalfold, and the other values change with the mass.", "Masses are in electron masses, at the polar phonons' energy from each band edge, and α is the Fröhlich coupling. The model leaves out short-range forces, which can trap a carrier whatever its α.", "The remaining notes are on the crystal's structure and ground state.", "The ground state's two gaps alone don't show whether spin–orbit coupling has inverted the bands.", "r²SCAN+rVV10 puts Cu's and Ag's filled d levels too high, so such a compound's gap is typically 0.6 to 1.1 eV too narrow, and can close.", "With spin–orbit coupling a gap in r²SCAN+rVV10 is usually too narrow, unless the bands are inverted, so it needn't be nearer the real one than the gap without."], "caution": "Some of these results are doubtful; see the notes after them.", "structure": {"cell": {"a": 6.396, "c": 12.93}, "sites": [["Ag", "4d", 0, 0.5, 0.25], ["Mg", "2a", 0, 0, 0], ["Sn", "2b", 0, 0, 0.5], ["Te", "8i", 0.2478, 0.2478, 0.3726]], "relaxed_in": "r²SCAN+rVV10", "starting_structure": "a calculated one, made by putting other elements into a structure from the Materials Project or the Crystallography Open Database and relaxing it with the learned potential PET-OMat"}, "values": {"electron_frohlich_coupling": 0.127, "electron_polaron_binding_meV": 3.0, "electron_polaron_mass_m_e": 0.09, "hole_frohlich_coupling": 0.281, "hole_polaron_binding_meV": 6.7, "hole_polaron_mass_m_e": 0.45, "mean_longitudinal_polar_phonon_meV": 24}, "ground_state": {"method": "r²SCAN+rVV10", "program": "dft", "energy_above_hull_meV_per_atom": 42, "magnetic_order": "none"}, "notes_on_the_results": {"notes": ["ε∞ is 9.54 and ε₀ is 11.5, and 1/ε∞ − 1/ε₀, as a mean over directions, is 0.0178. The longitudinal polar modes that screen most lie between 17 and 32 meV.", "Electrons, at Γ: the conductivity mass is 0.088, and α uses ⟨√m⟩² = 0.088. Summed over the polar modes, α is 0.13, and with a mean phonon of 24 meV the length √(ħ/2mω) is 42.8 Å. The polaron is bound by 3.0 meV, and its mass is 0.090.", "Holes, at Γ: the conductivity mass is 0.43, and α uses ⟨√m⟩² = 0.42, over 2 bands. Summed over the polar modes, α is 0.28, and with a mean phonon of 24 meV the length √(ħ/2mω) is 19.5 Å. The polaron is bound by 6.7 meV, and its mass is 0.45. With the band's anisotropy, the coupling is taken to add to the polaron's mass as α = 0.32 would in a round band. By direction and band, the masses run from about 0.071 to 3.1 or more, so one mass stands for them only roughly.", "With so narrow a calculated gap, ε∞ and a light band's mass can be far off, and the polarons' values with them.", "Spin–orbit coupling may invert the bands, and these values, which leave it out, could then be far off.", "The remaining notes are on the crystal's structure and ground state.", "Another structure of this formula, one from Alexandria in space group I-4, lies 8 meV per atom below the crystal."]}, "run_times": {"this_property": ["r²SCAN+rVV10 finite-difference Γ-point phonons with their ground state (8 atoms, 147 k-points): 3.6 min on 16 vCPUs (Intel Xeon).", "r²SCAN DFPT permittivity and Born charges with their ground state (8 atoms, 147 k-points, further k-points of its own for the field's response): 4.0 min on 4 vCPUs (Intel Xeon Platinum 8375C).", "r²SCAN+rVV10 single point with band energies, 2 runs (8 atoms, 5×5×5 k-mesh): 11 s (bands at 4 k-points) and 22 s (bands at 49 k-points) on 4 vCPUs (AMD EPYC).", "Together these used 77 vCPU-minutes."]}}